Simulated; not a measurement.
{"formula": "Cs2EuNb6Br18", "space_group": "R-3", "property": "electronic permittivity and Born charges", "method": {"name": "HSE06 perturbation theory, with the ions held, on the structure from r²SCAN+rVV10, in its magnetic order", "program": "dft", "known_error": "In our tests of HSE06 on 15 magnetic insulators, beside four in which it gave no value or didn't finish, the electronic permittivity was typically 6% from the measured one, and no crystal's mean error was much over 10%, except in two compounds of Eu, whose values were 20 and 51% too high."}, "notes": ["The indices and the reflectance, at normal incidence, hold well below the gap and above the vibrations, and the polarisability is by Clausius and Mossotti's relation. A single permittivity is a mean over directions, and the single index and the reflectance follow from the mean electronic permittivity. The principal indices are listed lowest first, and the birefringence is their spread.", "Tensors have x along a and y in the plane of a and b, and a Born tensor is that of the atom at its site's listed position, with a row for each direction of the field. An element's sites are numbered in the structure's order.", "The structure's stability wasn't tested in HSE06.", "The remaining notes are on the crystal's structure and ground state.", "r²SCAN can make the volume of a compound of divalent Eu 5% too small.", "r²SCAN puts europium's filled 4f states too high, so the real gap may be much wider than r²SCAN's.", "r²SCAN+rVV10 can choose the wrong magnetic order, or give one to a crystal that really has none."], "caution": "Some of these results are doubtful; see the notes after them.", "structure": {"cell": {"a": 9.905, "c": 27.345}, "sites": [["Cs", "6c", 0, 0, 0.2771], ["Eu", "3a", 0, 0, 0], ["Nb", "18f", 0.0336, 0.1867, 0.5438], ["Br", "18f", 0.0323, 0.2608, 0.9375], ["Br", "18f", 0.0409, 0.2293, 0.3917], ["Br", "18f", 0.0608, 0.2507, 0.1658]], "relaxed_in": "r²SCAN+rVV10", "starting_structure": "a calculated one from the Open Quantum Materials Database"}, "values": {"electronic_permittivity": 4.79, "refractive_index": 2.19, "principal_refractive_indices": [2.176, 2.194, 2.194], "birefringence": 0.018, "reflectance_below_the_gap": 0.139, "electronic_polarisability_Å3_per_formula_unit": 103, "electronic_permittivity_tensor": [[4.81, 0, 0], [0, 4.81, 0], [0, 0, 4.73]], "born_charges_e": [{"site": "Cs", "mean": 1.54, "tensor": [[1.52, 0.08, 0], [-0.08, 1.52, 0], [0, 0, 1.56]]}, {"site": "Eu", "mean": 3.11, "tensor": [[2.94, -0.65, 0], [0.65, 2.94, 0], [0, 0, 3.46]]}, {"site": "Nb", "mean": 1.84, "tensor": [[1.43, -0.43, -0.28], [-0.46, 2.34, 0.79], [-0.33, 0.76, 1.75]]}, {"site": "Br1", "mean": -1.38, "tensor": [[-1.73, 0.4, -0.94], [0.22, -1.0, 0.34], [-0.83, 0.41, -1.4]]}, {"site": "Br2", "mean": -0.75, "tensor": [[-0.33, 0.07, -0.21], [0.05, -0.75, 0.68], [-0.13, 0.64, -1.16]]}, {"site": "Br3", "mean": -0.75, "tensor": [[-0.21, -0.24, 0.14], [-0.18, -1.75, 0.18], [0.1, 0.08, -0.28]]}]}, "ground_state": {"method": "r²SCAN+rVV10", "program": "dft", "energy_above_hull_meV_per_atom": 0, "magnetic_order": "ferromagnetic", "kind_of_order_is_decided_in_this_method": false}, "notes_on_the_results": {"notes": ["Where the gap without exact exchange is narrow or closed, as it is here, HSE06's electronic permittivity can be far off.", "The remaining notes are on the crystal's structure and ground state.", "The magnetic order is undecided, since the lowest states are too close to rank with confidence. The spins lie 9.9 Å or more apart and hardly couple, so they would be paramagnetic at all but the lowest temperatures."]}, "run_times": {"this_property": ["HSE06 single point (27 atoms, 16 k-points, spin-polarised): 1.9 min on 16 vCPUs (Intel Xeon).", "HSE06 DFPT permittivity and Born charges with their ground state (27 atoms, 16 k-points, further k-points of its own for the field's response, spin-polarised): 13 min on 32 vCPUs (Intel Xeon).", "Together these used 7.6 vCPU-hours."]}}